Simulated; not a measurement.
{"reaction": "Mo(O)HBr3 → MoOBr2 + HBr", "what": "Reductive elimination of H–Br from tribromohydridooxomolybdenum, in the gas", "about": "Each species is calculated as one uncharged molecule in vacuum, in its lowest form found, whatever its form in a real solid, liquid or vapour. Molecules are chosen to fill series, and some have never been made.", "series": ["Reductive elimination of H–X from Mo(O)HX3, in the gas"], "method": {"program": "The DFT code, in Gaussian basis sets, with all electrons and scalar relativity (X2C).", "structures": "Shapes, conformers and spins were searched with the learned potential OrbMol-v2. The lowest few of each spin were then relaxed in PBE0-D3(BJ), which also gave the harmonic vibrations. That used x2c-TZVPPall on C and H, and the energies' basis on other atoms.", "energies": "Single points on those structures, each with a search for lower electronic states, in x2c-TZVPPall (quadruple zeta from K on) with added diffuse functions, and with no counterpoise correction. Open shells are unrestricted, and so is a singlet where that lowers it. Each species has the spin that is lowest in ωB97M-V, which is the main method. ωB97M(2) is a double hybrid. Its second-order term can fail badly for a partly filled d shell, above all in the first row.", "CCSD(T)": "On restricted Hartree–Fock orbitals, in x2c-TZVPPall, plus MP2's change on going to x2c-QZVPPall with added diffuse functions. Hf to Hg instead have cc-pwCVTZ-PP and cc-pwCVQZ-PP, with core potentials. The valence is correlated, with any shells just under it, and the rest is frozen. It isn't extrapolated to a complete basis.", "thermal_terms": "An ideal gas at 1 bar, of rigid rotors with PBE0-D3(BJ)'s unscaled harmonic vibrations. The entropy of modes under about 100 cm⁻¹ is damped by Grimme's formula. Only one conformer counts, so entropies and free energies of floppy molecules are rough. All the methods share these terms, and the spin–orbit shift.", "charges_and_bond_orders": "Intrinsic charges and spin populations come from the DFT code's own form of intrinsic atomic orbitals, and bond orders are Wiberg–Mayer indices in similar orbitals.", "spin_orbit_coupling": "Its shift is that of self-consistent two-component PBE0, in a triple-zeta basis with spin–orbit core potentials on heavy atoms. A light degenerate radical has its first-order lowering instead, and a free F, Cl or Br atom has its hydride's shift plus that lowering (an atom's from the DFT code's built-in PBE atom)."}, "check_against_measurements": "This reaction counts as unchecked, as the check had too few cases like it. On 16 measured enthalpies of reductive elimination (of H2, CH4, SiH4 or a halogen, mostly from groups 13 and 14), ωB97M-V is off by a mean of 11 kJ/mol (3.7%), and passes the marks that were set beforehand.", "check_of_the_search": "Of 139 random reactions that were searched again, with 2.5 times the effort and other random starts, 0 of 263 species and 2 of 32 saddles came out over 4 kJ/mol lower. The largest fall in a barrier was 41 kJ/mol (13%). The reaction enthalpies moved by a mean of 0.1 kJ/mol (0.04%). That leaves out 1 whose repeat hadn't ended.", "doubts": ["Some of these results are doubtful; see the notes after them."], "products_less_reactants": {"enthalpy_at_298_K_kJ_per_mol": {"ωB97M-V": 41.8, "PBE0-D3(BJ)": 68.8, "r²SCAN-D4": 100.0, "ωB97M(2)": 72.6, "CCSD(T)": 67.1}, "agreement": "The 5 values agree on its sign. They span 58 kJ/mol, or 139% of ωB97M-V's.", "its_parts_kJ_per_mol": {"ωB97M-V electronic energy": 46.9, "spin–orbit shift": 0.5, "PBE0-D3(BJ) zero-point energy": -9.1, "heating to 298 K": 3.6}, "PBE0-D3(BJ)_entropy_at_298_K_J_per_mol_K": 160, "ωB97M-V_Gibbs_energy_at_1_bar_kJ_per_mol": {"298 K": -6, "500 K": -39, "700 K": -71}, "D3(BJ)_dispersion's_part_of_PBE0's_value_kJ_per_mol": 12.4}, "barrier": {"path": "One step, in the reactant's spin, in which a hydrogen moves from the centre to the ligand, which leaves. No other mechanism was searched, and one may be faster. No saddle in the product's spin was searched, nor the crossing to it, so the real rate may be higher or lower by powers of ten.", "search": "It's the lowest found in 16 tries with the learned potential OrbMol-v2, refined in ωB97M-V. It was followed downhill to both sides in ωB97M-V too. ", "check_against_measurements": "This reaction counts as unchecked, as the check had too few cases like it. A check on 9 measured activation energies (of β-hydride elimination from alkyls of B, Al and Ga, and of the decay of SiH4, Si2H6 and GeH4) missed its marks, as only 5 gave a saddle in PBE0. With ωB97M-V added for such saddles, 9 of the same cases give one, and ωB97M-V is off by a mean of 10 kJ/mol (6.3%), and most on Si2H6, whose saddle lies under its products. Its changes between like molecules are 83% off, and too few are clear for a verdict.", "notes": ["PBE0-D3(BJ) gave no saddle here that could be followed down to both sides, so for this barrier the structures and vibrations of the saddle and the reactants are ωB97M-V's.", "The saddle is a singlet, and leads to products of that spin or to their complex. Reaching the triplet product needs a change of spin, and a saddle in that spin may lie lower."], "from_the_separate_reactants_to_the_saddle_without_tunnelling": {"enthalpy_at_298_K_kJ_per_mol": {"ωB97M-V": 60.2, "PBE0-D3(BJ)": 78.2, "r²SCAN-D4": 101.5, "ωB97M(2)": 79.6, "CCSD(T)": 85.4}, "agreement": "The 5 values agree on its sign. They span 41 kJ/mol, or 68% of ωB97M-V's.", "its_parts_kJ_per_mol": {"ωB97M-V electronic energy": 69.1, "spin–orbit shift": 0.2, "ωB97M-V zero-point energy": -9.7, "heating to 298 K": 0.6}, "ωB97M-V_entropy_at_298_K_J_per_mol_K": 12, "ωB97M-V_Gibbs_energy_at_1_bar_kJ_per_mol": {"298 K": 57, "500 K": 54, "700 K": 53}, "D3(BJ)_dispersion's_part_of_PBE0's_value_kJ_per_mol": 0.2}, "saddle_in_ωB97M-V_with_PBE0's_charges_and_orders": {"imaginary_wavenumber_cm⁻¹": 347, "breaking": [{"bond": "Mo–H", "length_Å": 1.956, "order": 0.2}, {"bond": "Mo–Br", "length_Å": 2.62, "order": 0.53}], "forming": [{"bond": "Br–H", "length_Å": 1.552, "order": 0.63}], "moving_hydrogen's_intrinsic_charge_e": 0.14, "centre's_intrinsic_charge_e": 1.1, "atoms_Å": "Mo 0.000 0.000 0.000; O 1.365 0.493 0.745; H 0.161 0.657 -1.835; Br -1.429 1.868 -0.827; Br -1.128 -2.084 0.542; Br 0.861 -0.609 -2.399"}}, "rates": {"method": "Transition-state theory for this one path, with no tunnelling or recrossing. It's capped where the step or its reverse would outrun the collisions of hard spheres 5 Å across. No saddle in the product's spin was searched, nor the crossing to it, so the real rate may be higher or lower by powers of ten. It's the forward rate alone, in the high-pressure limit, so a small molecule at a reactor's pressure can be far slower, and a surface far faster. The rates aren't checked against measurements, and an error of 10 kJ/mol changes one 8-fold at 300 °C. The methods share their entropies, whose error can be tenfold too, and isn't in the spread.", "200 °C": {"log10_of_the_rate_per_s": {"ωB97M-V": 7.0, "PBE0-D3(BJ)": 5.0, "r²SCAN-D4": 2.4, "ωB97M(2)": 4.8, "CCSD(T)": 4.2}, "spread_across_methods_in_powers_of_ten": 4.6, "in_ωB97M-V": {"set_by": "the saddle", "ΔH_kJ_per_mol": 60, "log10_of_the_prefactor_of_exp(−ΔH/RT)_per_s": 13.6}}, "300 °C": {"log10_of_the_rate_per_s": {"ωB97M-V": 8.2, "PBE0-D3(BJ)": 6.5, "r²SCAN-D4": 4.4, "ωB97M(2)": 6.4, "CCSD(T)": 5.9}, "spread_across_methods_in_powers_of_ten": 3.8, "in_ωB97M-V": {"set_by": "the saddle", "ΔH_kJ_per_mol": 60, "log10_of_the_prefactor_of_exp(−ΔH/RT)_per_s": 13.6}}, "400 °C": {"log10_of_the_rate_per_s": {"ωB97M-V": 9.0, "PBE0-D3(BJ)": 7.6, "r²SCAN-D4": 5.8, "ωB97M(2)": 7.5, "CCSD(T)": 7.1}, "spread_across_methods_in_powers_of_ten": 3.2, "in_ωB97M-V": {"set_by": "the saddle", "ΔH_kJ_per_mol": 59, "log10_of_the_prefactor_of_exp(−ΔH/RT)_per_s": 13.6}}}, "species": [{"species": "Mo(O)HBr3", "name": "tribromohydridooxomolybdenum", "formula": "HBr3MoO", "spin": "singlet", "starts_relaxed": {"by the learned potential": 16, "by DFT, until clearly higher": 3}, "in_PBE0-D3(BJ)": {"bonds_to_the_centre": [{"ligand": "O", "count": 1, "distances_Å": {"Mo–O": 1.641}, "bond_order": 1.99, "relaxed_force_constant_N_per_m": 920, "ligand's_intrinsic_charge_e": -0.38}, {"ligand": "H", "count": 1, "distances_Å": {"Mo–H": 1.66}, "bond_order": 0.74, "relaxed_force_constant_N_per_m": 237, "ligand's_intrinsic_charge_e": -0.09}, {"ligand": "Br", "count": 3, "distances_Å": {"Mo–Br": 2.418}, "bond_order": 0.92, "relaxed_force_constant_N_per_m": 185, "ligand's_intrinsic_charge_e": -0.23}], "angles_degrees": {"Br–Mo–Br": [97, 140], "Br–Mo–H": [72, 135], "Br–Mo–O": [103, 118], "H–Mo–O": [107]}, "centre's_charge_e": {"intrinsic": 1.22, "Bader": 2.06}, "dipole_moment_D": 0.57, "highest_filled_level_eV": -8.01, "orbital_gap_eV": 3.27, "zero_point_energy_kJ_per_mol": 37.0, "entropy_at_298_K_J_per_mol_K": 395, "strongest_harmonic_infrared_bands_[cm⁻¹,km/mol]": [[284, 40], [303, 127], [658, 9], [1084, 123], [2046, 14]], "atoms_Å": "Mo 0.000 0.000 0.000; O 1.194 0.556 0.979; H 0.057 0.890 -1.401; Br -1.670 1.743 0.138; Br -1.385 -1.805 0.806; Br 1.211 -1.273 -1.662"}}, {"species": "MoOBr2", "name": "dibromooxomolybdenum", "formula": "Br2MoO", "spin": "triplet", "⟨S²⟩_in_ωB97M-V": 2.015, "spins_tried": ["singlet", "triplet"], "electronic_energies_of_other_low_spins_over_this_one_kJ_per_mol": {"broken-symmetry singlet (a mixture of spins, with ⟨S²⟩ = 0.91 in ωB97M-V)": {"ωB97M-V": 26.4, "PBE0-D3(BJ)": 27.1, "r²SCAN-D4": 16.9, "ωB97M(2)": 27.9}}, "starts_relaxed": {"by the learned potential": 34, "by DFT, until clearly higher": 10}, "in_PBE0-D3(BJ)": {"bonds_to_the_centre": [{"ligand": "O", "count": 1, "distances_Å": {"Mo–O": 1.64}, "bond_order": 2.09, "relaxed_force_constant_N_per_m": 909, "ligand's_intrinsic_charge_e": -0.41}, {"ligand": "Br", "count": 2, "distances_Å": {"Mo–Br": 2.412}, "bond_order": 0.88, "relaxed_force_constant_N_per_m": 217, "ligand's_intrinsic_charge_e": -0.38}], "angles_degrees": {"Br–Mo–Br": [120], "Br–Mo–O": [120]}, "centre's_charge_e": {"intrinsic": 1.18, "Bader": 1.78}, "centre's_intrinsic_spin_population": 2.04, "dipole_moment_D": 0.01, "highest_filled_level_eV": -7.34, "orbital_gap_eV": 3.87, "zero_point_energy_kJ_per_mol": 12.0, "entropy_at_298_K_J_per_mol_K": 357, "strongest_harmonic_infrared_bands_[cm⁻¹,km/mol]": [[260, 10], [337, 86], [1070, 199]], "atoms_Å": "Mo 0.000 0.000 0.000; O 0.372 -1.595 0.087; Br -2.185 0.688 -0.756; Br 1.637 1.656 0.627"}}, {"species": "HBr", "name": "hydrogen bromide", "formula": "HBr", "smiles": "Br", "spin": "singlet"}], "notes_on_the_results": {"doubts": ["ωB97M-V's reaction energy is 25 kJ/mol below CCSD(T)'s 72 (both electronic), so the main value is unsure.", "ωB97M-V's barrier is 25 kJ/mol below CCSD(T)'s 94 (both electronic), so the main value is unsure.", "The DFT code warned of the saddle in ωB97M-V (changed spin), so that method's value is less sure.", "The DFT code warned of the saddle in ωB97M(2) (changed spin), so that method's value is less sure.", "The DFT code warned of the saddle in r²SCAN-D4 (changed spin), so that method's value is less sure."]}, "run_times": ["search over shapes, conformers and spins, with the learned potential OrbMol-v2, 3 runs (2 to 6 atoms): 10 to 16 s each on 4 vCPUs (AMD EPYC).", "PBE0-D3(BJ) relaxations and vibrations, in the DFT code, 3 runs (2 to 6 atoms): 6 to 1,928 s each on 4 vCPUs (AMD EPYC).", "single points in four functionals, with PBE0's charges and bond orders, in the DFT code, 6 runs (2 to 6 atoms): 10 to 260 s each on 4 vCPUs (AMD EPYC).", "PBE0 single points without and with spin–orbit coupling, in the DFT code, 5 runs (2 to 6 atoms): 3 to 161 s each on 4 vCPUs (AMD EPYC).", "CCSD(T) in a triple-zeta basis, and MP2 in a quadruple-zeta one, in the DFT code, 3 runs (6 atoms): 68 to 87 s each on 16 vCPUs (AMD EPYC).", "CCSD(T) in a triple-zeta basis, and MP2 in a quadruple-zeta one, in the DFT code (4 atoms): 187 s on 8 vCPUs (AMD EPYC).", "CCSD(T) in a triple-zeta basis, and MP2 in a quadruple-zeta one, in the DFT code (2 atoms): 3 s on 4 vCPUs (AMD EPYC).", "search for the saddle point, with the learned potential OrbMol-v2 (6 atoms): 62 s on 4 vCPUs (AMD EPYC).", "PBE0-D3(BJ) saddle search and vibrations, in the DFT code (6 atoms): 1,468 s on 4 vCPUs (AMD EPYC).", "ωB97M-V saddle search, relaxations and vibrations, in the DFT code (6 atoms): 1,628 s on 8 vCPUs (AMD EPYC)."]}